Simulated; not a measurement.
{"formula": "Ti2NbSnN", "space_group": "Cmcm", "property": "orbital make-up of the electronic states", "method": {"name": "r²SCAN, with Löwdin's projections of the states", "program": "our DFT code", "known_error": "In our tests on 61 crystals, our DFT code and VASP agreed within 0.05 eV on a centre and 1 point on a share nine times in ten, but another choice of orbitals often changes a share by 10 to 60% of itself, and typically moves a centre by 0.1 eV, or by 0.3 for an early metal's d and 0.7 for a metal's p."}, "notes": ["Our DFT code projects the states on free atoms' orbitals, made orthogonal by Löwdin's method, and our own script averages over energy, so counts and shares are approximate.", "A shell's centre is the mean energy of the middle 80% of its filled states, over all its element's atoms, and its marks are the means around their 10% and 90% points. Its count includes its share of the bonds, so a formally empty shell has one too.", "What a shell has below the lowest energy that is counted, as in the 2s bands of N, O and F, is left out, so its count can be short.", "Energies are from the Fermi level, and states are counted down to −12 eV, or −17 for Sn 5s. A shell may have gaps between its marks, so its centre is a mean and needn't be a level. Weight in a distant band can pull a mark far out, and the centre too.", "Densities of states are of both spins, and are converged to about 5%, except beside narrow peaks and in dips. Those at the Fermi level are averaged over about 0.1 eV, so beside a steep edge they take in its tail.", "The rest of the states lies in shells that aren't named, such as most elements' outer s, or in no orbital, as between the atoms. Most metals' empty p shells aren't projected on, so their neighbours' counts and shares take in part of that weight.", "These states are calculated without spin–orbit coupling, which would split Sn 5p."], "structure": {"cell": {"a": 3.134, "b": 11.207, "c": 8.677}, "sites": [["Ti", "8f", 0, 0.3816, 0.028], ["Nb", "4c", 0, 0.0279, 0.25], ["Sn", "4c", 0, 0.749, 0.25], ["N", "4a", 0, 0, 0]], "relaxed_in": "r²SCAN", "starting_structure": "a calculated one, made by putting other elements into a structure from the Materials Project or the Crystallography Open Database and relaxing it with the learned potential PET-OMat"}, "values": {"filled_shells": {"Ti 3d": {"electrons_per_atom": 2.8, "centre_eV": -2.26, "lower_mark_eV": -6.0, "upper_mark_eV": -0.5}, "Nb 4d": {"electrons_per_atom": 4.1, "centre_eV": -2.57, "lower_mark_eV": -6.3, "upper_mark_eV": -0.5}, "Sn 5s": {"electrons_per_atom": 1.3, "centre_eV": -8.58, "lower_mark_eV": -10.0, "upper_mark_eV": -5.0}, "Sn 5p": {"electrons_per_atom": 3.0, "centre_eV": -3.49, "lower_mark_eV": -6.3, "upper_mark_eV": -1.7}, "N 2p": {"electrons_per_atom": 4.1, "centre_eV": -5.79, "lower_mark_eV": -6.7, "upper_mark_eV": -4.3}}, "states_at_the_fermi_level_per_eV_per_atom": 0.58, "mean_states_per_eV_per_atom_in_ranges_from_the_fermi_level": {"−1.5 to 0 eV": 0.58, "−0.3 to 0 eV": 0.41, "0 to 0.3 eV": 0.76, "0 to 1.5 eV": 0.88}, "shares_at_the_fermi_level_percent": {"Ti 3d": 56, "Nb 4d": 32, "Sn 5p": 4, "N 2p": 2, "Sn 5s": 1, "the rest": 4}, "states_at_the_fermi_level_per_eV_per_atom_of_its_element": {"Ti 3d": 0.82, "Nb 4d": 0.94, "Sn 5s": 0.018, "Sn 5p": 0.12, "N 2p": 0.059}}, "ground_state": {"method": "r²SCAN", "program": "our DFT code", "energy_above_hull_meV_per_atom": 53, "magnetic_order": "none"}, "notes_on_the_results": {"notes": ["Within 1.5 eV of the Fermi level the density of states, per eV and atom and averaged over about 0.1 eV, is highest (1.15) at +1.10 eV. Within 1.5 eV of the Fermi level it is lowest (0.35) at −0.25 eV."]}, "run_times": {"this_property": ["Our DFT code, r²SCAN single point with density of states (10 atoms, 576 k-points, 3,872-point k-mesh for the density of states): 49 s on 16 vCPUs (AMD EPYC)."]}}